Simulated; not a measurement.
{"formula": "FeNi3As2", "space_group": "P-1", "property": "orbital make-up of the electronic states", "method": {"name": "r²SCAN, with Löwdin's projections of the states", "program": "our DFT code", "known_error": "In our tests on 61 crystals, our DFT code and VASP agreed within 0.05 eV on a centre and 1 point on a share nine times in ten, but another choice of orbitals often changes a share by 10 to 60% of itself, and typically moves a centre by 0.1 eV, or by 0.3 for an early metal's d and 0.7 for a metal's p."}, "notes": ["Our DFT code projects the states on free atoms' orbitals, made orthogonal by Löwdin's method, and our own script averages over energy, so counts and shares are approximate.", "A shell's centre is the mean energy of the middle 80% of its filled states, over all its element's atoms, and its marks are the means around their 10% and 90% points. Its count includes its share of the bonds, so a formally empty shell has one too.", "Energies are from the Fermi level, and states are counted down to −12 eV, or −17 for As 4s and As 4p. A shell may have gaps between its marks, so its centre is a mean and needn't be a level. Weight in a distant band can pull a mark far out, and the centre too.", "Densities of states are of both spins, and are converged to about 5%, except beside narrow peaks and in dips. Those at the Fermi level are averaged over about 0.1 eV, so beside a steep edge they take in its tail.", "The rest of the states lies in shells that aren't named, such as most elements' outer s, or in no orbital, as between the atoms. Most metals' empty p shells aren't projected on, so their neighbours' counts and shares take in part of that weight.", "The remaining notes are on the crystal's structure and ground state.", "r²SCAN puts the magnetic metals Cr, Fe and Co too low in energy beside many of their compounds, so one that has been made can seem unstable, most of all where that element is among its competing phases.", "r²SCAN can give a metal moments that are too large, or that the real one lacks, and can choose the wrong order."], "caution": "The crystal's structure or ground state is in some doubt; see the notes after the results.", "values": {"filled_shells": {"Fe 3d": {"electrons_per_atom": 6.8, "centre_eV": -2.88, "lower_mark_eV": -5.2, "upper_mark_eV": -0.7}, "Ni 3d": {"electrons_per_atom": 8.9, "centre_eV": -2.05, "lower_mark_eV": -4.1, "upper_mark_eV": -0.8}, "As 4s": {"electrons_per_atom": 1.7, "centre_eV": -12.38, "lower_mark_eV": -13.6, "upper_mark_eV": -6.7}, "As 4p": {"electrons_per_atom": 3.8, "centre_eV": -5.06, "lower_mark_eV": -7.2, "upper_mark_eV": -1.9}}, "states_at_the_fermi_level_per_eV_per_atom": 0.53, "mean_states_per_eV_per_atom_in_ranges_from_the_fermi_level": {"−1.5 to 0 eV": 1.27, "−0.3 to 0 eV": 0.58, "0 to 0.3 eV": 0.46, "0 to 1.5 eV": 0.59}, "shares_at_the_fermi_level_percent": {"Ni 3d": 55, "Fe 3d": 20, "As 4p": 17, "As 4s": 3, "the rest": 5}, "states_at_the_fermi_level_per_eV_per_atom_of_its_element": {"Fe 3d": 0.66, "Ni 3d": 0.59, "As 4s": 0.045, "As 4p": 0.27}}, "structure": {"cell": {"a": 5.055, "b": 5.16, "c": 6.547, "alpha": 69.77, "beta": 70.56, "gamma": 88.08}, "sites": [["Fe", "2i", 0.235, 0.4981, 0.002], ["Ni", "2i", 0.1406, 0.3825, 0.6621], ["Ni", "2i", 0.2508, 0.0008, 0.0027], ["Ni", "2i", 0.3646, 0.1171, 0.3307], ["As", "2i", 0.1237, 0.8829, 0.7192], ["As", "2i", 0.3833, 0.6274, 0.2738]], "relaxed_in": "r²SCAN", "starting_structure": "a calculated one from the Alexandria database"}, "ground_state": {"method": "r²SCAN", "program": "our DFT code", "energy_above_hull_meV_per_atom": 104, "magnetic_order": "antiferromagnetic"}, "notes_on_the_results": {"notes": ["Within 1.5 eV of the Fermi level the density of states, per eV and atom and averaged over about 0.1 eV, is highest (2.62) at the lower end of that range. Within 1.5 eV of the Fermi level it is lowest (0.43) at +0.15 eV.", "The remaining notes are on the crystal's structure and ground state.", "The crystal's relaxation began in space group Ibam with 12 atoms in the primitive cell, and didn't keep that symmetry.", "Against the structure on which the magnetic orders were first compared, the lowest one's relaxation strains the crystal by up to 5.5% and shifts atoms by up to 0.28 Å."]}, "run_times": {"this_property": ["Our DFT code, r²SCAN single point with density of states (24 atoms, 180 k-points, 1,100-point k-mesh for the density of states, spin-polarised): 7.8 min on 16 vCPUs (AMD EPYC)."]}}